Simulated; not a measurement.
{"formula": "C12H18Cl4N4Zn", "space_group": "P-1", "property": "relaxed structure and formation energy", "method": {"name": "r²SCAN+rVV10", "program": "dft", "known_error": "On molecular and organic crystals with hydrogen in our tests, none with a Hubbard U, it put 14 formation energies 0.1 eV per atom below their measured enthalpies, and made volumes 5% too small, on average. Its competing phases and elements may have used any of our builds. Put on one zero, their energies agreed within 0.13 meV per atom in nine of ten, but about one magnetic run in fifty ended in another state."}, "notes": ["The hull is built from a list of measured and predicted phases of these elements, in the same method. Most of those were relaxed by a learned potential and then loosely by DFT, which in a few left the potential's cell as it was.", "The formation energy leaves out zero-point energy, which matters with so much hydrogen, and in our tests those of compounds rich in N–H bonds lay 0.06 to 0.19 eV per atom below their measured enthalpies.", "The cohesive energy is relative to free atoms, and not to free molecules.", "An organic compound can lie far above the hull and still keep, since its bonds change only over high barriers.", "The groups are judged by their atoms' distances, and leave out bonds to metals.", "A label such as N1 counts that element's sites, in the structure's order.", "The formation energy is relative to N₂ molecules, H₂ molecules, hcp Zn, graphite and Cl₂ molecules.", "Our list of phases has no other structure of this formula, so none was compared.", "In a crystal of molecules, the gap in r²SCAN+rVV10 was typically 35 to 45% narrower than by G₀W₀ in our tests."], "structure": {"cell": {"a": 7.335, "b": 7.912, "c": 15.226, "alpha": 79.97, "beta": 80.13, "gamma": 89.25}, "sites": [["N", "2i", 0.1155, 0.3006, 0.003], ["N", "2i", 0.166, 0.7429, 0.9002], ["N", "2i", 0.3199, 0.6587, 0.354], ["N", "2i", 0.3186, 0.4142, 0.4628], ["H", "2i", 0.0544, 0.9136, 0.1729], ["H", "2i", 0.0549, 0.6304, 0.648], ["H", "2i", 0.1112, 0.6966, 0.8522], ["H", "2i", 0.1337, 0.7933, 0.492], ["H", "2i", 0.1613, 0.3526, 0.0527], ["H", "2i", 0.1402, 0.3234, 0.6825], ["H", "2i", 0.2755, 0.1927, 0.8028], ["H", "2i", 0.2654, 0.8876, 0.0314], ["H", "2i", 0.2918, 0.8031, 0.8824], ["H", "2i", 0.2696, 0.7774, 0.3356], ["H", "2i", 0.277, 0.0702, 0.5134], ["H", "2i", 0.2953, 0.0723, 0.6277], ["H", "2i", 0.3719, 0.5899, 0.3056], ["H", "2i", 0.394, 0.3575, 0.4123], ["H", "2i", 0.4252, 0.4989, 0.8964], ["H", "2i", 0.4737, 0.3334, 0.9836], ["H", "2i", 0.4878, 0.1337, 0.5402], ["H", "2i", 0.5228, 0.3056, 0.8691], ["Zn", "2i", 0.313, 0.2049, 0.242], ["C", "2i", 0.0054, 0.8523, 0.1226], ["C", "2i", 0.0615, 0.7604, 0.9789], ["C", "2i", 0.1248, 0.8381, 0.0444], ["C", "2i", 0.1294, 0.5687, 0.5948], ["C", "2i", 0.178, 0.2085, 0.8626], ["C", "2i", 0.1734, 0.661, 0.5087], ["C", "2i", 0.1782, 0.396, 0.6149], ["C", "2i", 0.2375, 0.2863, 0.9266], ["C", "2i", 0.2703, 0.5801, 0.4399], ["C", "2i", 0.2749, 0.3192, 0.5475], ["C", "2i", 0.3372, 0.1386, 0.5584], ["C", "2i", 0.4257, 0.3599, 0.9186], ["Cl", "2i", 0.1173, 0.0389, 0.3521], ["Cl", "2i", 0.1561, 0.4379, 0.1853], ["Cl", "2i", 0.4311, 0.0585, 0.1315], ["Cl", "2i", 0.4406, 0.6971, 0.7075]], "relaxed_in": "r²SCAN+rVV10", "before_relaxation": {"source": "a measured one from the Crystallography Open Database", "space_group": "P-1", "cell": {"a": 7.664, "b": 7.923, "c": 15.665, "alpha": 81.18, "beta": 79.13, "gamma": 89.98}, "sites": [["N", "2i", 0.1018, 0.2936, 0.0152], ["N", "2i", 0.1591, 0.7654, 0.8845], ["N", "2i", 0.3056, 0.654, 0.3572], ["N", "2i", 0.3096, 0.4174, 0.4628], ["H", "2i", 0.0733, 0.8712, 0.1551], ["H", "2i", 0.0796, 0.6316, 0.6365], ["H", "2i", 0.1103, 0.7249, 0.8465], ["H", "2i", 0.14, 0.7755, 0.4968], ["H", "2i", 0.1432, 0.3348, 0.0554], ["H", "2i", 0.1554, 0.3502, 0.6683], ["H", "2i", 0.2177, 0.2307, 0.8175], ["H", "2i", 0.2514, 0.8736, 0.0206], ["H", "2i", 0.2673, 0.804, 0.8703], ["H", "2i", 0.2771, 0.7578, 0.3421], ["H", "2i", 0.2794, 0.0853, 0.5188], ["H", "2i", 0.2962, 0.0948, 0.6162], ["H", "2i", 0.3616, 0.5979, 0.3182], ["H", "2i", 0.3664, 0.3668, 0.4216], ["H", "2i", 0.3908, 0.4855, 0.9313], ["H", "2i", 0.4498, 0.307, 0.9729], ["H", "2i", 0.4593, 0.1466, 0.5394], ["H", "2i", 0.4646, 0.3512, 0.8707], ["Zn", "2i", 0.3183, 0.1939, 0.2429], ["C", "2i", 0.0285, 0.8298, 0.1108], ["C", "2i", 0.0674, 0.7683, 0.9652], ["C", "2i", 0.1349, 0.8312, 0.0312], ["C", "2i", 0.1375, 0.5766, 0.5913], ["C", "2i", 0.1461, 0.2323, 0.8723], ["C", "2i", 0.1738, 0.6628, 0.5087], ["C", "2i", 0.1843, 0.408, 0.6109], ["C", "2i", 0.2114, 0.2948, 0.9356], ["C", "2i", 0.2634, 0.5805, 0.4406], ["C", "2i", 0.2724, 0.328, 0.5456], ["C", "2i", 0.3322, 0.1475, 0.5559], ["C", "2i", 0.3956, 0.366, 0.9268], ["Cl", "2i", 0.1208, 0.0353, 0.3477], ["Cl", "2i", 0.1748, 0.4271, 0.1896], ["Cl", "2i", 0.4355, 0.0496, 0.1345], ["Cl", "2i", 0.4537, 0.7075, 0.7021]]}}, "values": {"formation_energy_eV_per_atom": -0.332, "energy_above_hull_meV_per_atom": 135, "cohesive_energy_eV_per_atom": 4.45, "band_gap_eV": 3.2, "gap_is_direct": false, "least_direct_gap_eV": 3.28, "density_g_per_cm3": 1.65, "volume_Å3_per_atom": 10.99, "magnetic_order": "none", "covalent_groups_of_non_metals_per_formula_unit": {"C6H9N2": 2}, "dimensions_of_bonding": 0, "is_polar": false, "nearest_neighbours_Å": {"N–H": 1.01, "H–C": 1.08, "N–C": 1.34, "H–Cl": 2.12, "Zn–Cl": 2.25}, "neighbours": {"N1 and N4": "1 H at 1.03 Å and 2 C at 1.36 Å (C–N–C 124°)", "N2 and N3": "2 H at 1.01 to 1.02 Å (119° apart) and 1 C at 1.34 Å", "H1, H2, H4, H6, H7, H8, H11, H12, H15, H16, H17 and H18": "1 C at 1.08 to 1.09 Å", "H3, H9 and H10": "1 N at 1.01 to 1.02 Å, facing 1 Cl at 2.28 to 2.44 Å (N–H···Cl 147 to 170°)", "H5 and H14": "1 N at 1.03 Å, facing 1 Cl at 2.12 to 2.23 Å (N–H···Cl 159 to 166°)", "H13": "1 N at 1.01 Å, facing 1 Cl at 2.66 Å (N–H···Cl 138°)", "Zn": "4 Cl (2 at 2.25 and 2 at 2.28 Å) [ZnCl₄ tetrahedron, angles 106 to 113°]", "C1, C3, C4, C5, C6 and C7": "1 H at 1.08 to 1.09 Å and 2 C at 1.37 to 1.41 Å (C–C–C 119 to 121°)", "C2 and C9": "2 N at 1.34 to 1.36 Å and 1 C at 1.40 to 1.41 Å", "C8 and C10": "1 N at 1.36 Å and 2 C at 1.37 to 1.49 Å", "C11 and C12": "3 H at 1.09 Å and 1 C at 1.48 to 1.49 Å", "Cl1 and Cl3": "1 Zn at 2.25 Å", "Cl2 and Cl4": "1 H at 2.12 to 2.23 Å (bonded to another atom) and 1 Zn at 2.28 Å"}, "lowest_mixture_of_other_formulas": [{"formula": "NH4Cl", "space_group": "P-43m", "share_of_atoms": 0.308, "formation_energy_eV_per_atom": -0.706, "structure_is_from": "the Materials Project"}, {"formula": "Zn(NH3)2Cl2", "space_group": "Ima2", "share_of_atoms": 0.282, "formation_energy_eV_per_atom": -0.771, "structure_is_by_analogy": true}, {"formula": "C", "share_of_atoms": 0.282}, {"formula": "CH4", "space_group": "I-43m", "share_of_atoms": 0.128, "formation_energy_eV_per_atom": -0.258, "structure_is_from": "the Materials Project"}], "energy_above_that_mixture_meV_per_atom": 135}, "measured": ["Measured at an unlisted temperature: a = 7.664 Å, b = 7.923 Å, c = 15.665 Å, α = 81.18°, β = 79.13° and γ = 89.98° (Acta Crystallographica C, 2005; COD 2014634). The relaxed volume is 7.1% smaller. In the measured cell, the relaxed fractional coordinates put the farthest atom 0.57 Å from its measured place."], "notes_on_the_results": {"notes": ["DFT reaches this structure both by itself and after a learned potential has taken the relaxation's first steps. No distortion of lower symmetry was looked for, except any that an order of spins or orbitals brings, so the crystal may be unstable against one.", "Its volume ends 7% smaller than in the measured structure from which it began. The calculation leaves out thermal and zero-point expansion.", "The strongest bonds, judged by their lengths, form separate C₆H₉N₂ and ZnCl₄ groups, and the shortest contact between those is H–Cl at 2.12 Å. Between atoms other than H it is N–Cl at 3.13 Å.", "No moments survive from a start with parallel spins.", "The band gap is indirect, from the zone-boundary point k = (0, 0.5, 0) to the zone-boundary point k = (0.5, 0, 0). The least direct gap lies at the zone-boundary point k = (0.5, 0, 0.5). Here k is in the reciprocal axes of the conventional cell."]}, "run_times": {"relaxation_and_ground_state": ["The learned potential PET-MAD, first guess at the structure, which DFT may not use (78 atoms): 54 s on 4 vCPUs (AMD EPYC).", "r²SCAN+rVV10 single point, 2 runs (78 atoms, 12 k-points, spin-polarised): 13 to 42 s each on 16 vCPUs.", "r²SCAN+rVV10 relaxation, 4 runs (78 atoms): from 9 s (12 k-points, 2 steps) to 86 s (50 k-points, 2 steps) on 16 vCPUs, summing to 2.5 min.", "r²SCAN+rVV10 single point with band energies, 2 runs (78 atoms, 12 k-points): 21 s (bands at 61 k-points) and 81 s (bands at 51 k-points) on 16 vCPUs.", "Together these used 86 vCPU-minutes."]}}